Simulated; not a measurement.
{"formula": "ScCoSb", "space_group": "F-43m", "property": "Mössbauer parameters", "of": {"nucleus": "121Sb"}, "method": {"name": "r²SCAN", "program": "dft", "known_error": "In our tests its isomer shifts missed 16 measured ones by 0.5 mm/s on average, and its quadrupole couplings missed 83 measured ones of various elements, three of them Sb's, by 10% in the median."}, "notes": ["The parameters are for atoms at rest. Velocities are for the γ ray of 37.13 keV. The coupling is eQVzz, for the ground level's tabulated quadrupole moment Q of −543 mb (Stone, IAEA, INDC(NDS)-0833, 2021).", "The hyperfine field rests on the calculated magnetic order, leaves out its orbital and dipolar parts, and isn't given as a value. At Sb in Pd₂MnSb it was 15% too large (Phys. Rev. C 13, OSTI 7362589).", "The isomer shift is against InSb, from the density at the nucleus by a straight line that is fitted to the measured shifts of 16 sites. In our tests that line put InSb itself at +0.47 mm/s, and not at zero. How well it ranks similar crystals hasn't been tested.", "Spin–orbit coupling is left out, which can move the gradients at and beside Sb. In our tests it moved some heavy elements' by next to nothing, and Bi's in Bi₂Se₃ by over half.", "The gradients are those of the magnetic state, whose order, uneven filling of the orbitals or slight distortion can give a site a gradient or an asymmetry that the structure's symmetry forbids.", "The remaining notes are on the crystal's structure and ground state.", "r²SCAN puts the magnetic metals Cr, Fe and Co too low in energy beside many of their compounds, so one that has been made can seem unstable, most of all where that element is among its competing phases.", "r²SCAN can give a metal moments that are too large, or that the real one lacks, and can choose the wrong order."], "caution": "The crystal's structure or ground state is in some doubt; see the notes after the results.", "structure": {"cell": {"a": 6.1}, "sites": [["Sc", "4a", 0, 0, 0], ["Co", "4c", 0.25, 0.25, 0.25], ["Sb", "4b", 0.5, 0.5, 0.5]], "relaxed_in": "r²SCAN", "starting_structure": "a calculated one from the Open Quantum Materials Database"}, "values": {"sites": {"Sb": {"isomer_shift_mm_per_s": 2.46, "quadrupole_coupling_mm_per_s": 0.52, "Vzz_1e21_V_per_m2": -1.2, "asymmetry": 0, "Vzz_axis": "along ⟨100⟩", "contact_hyperfine_field_T": null}}}, "ground_state": {"method": "r²SCAN", "program": "dft", "energy_above_hull_meV_per_atom": 129, "magnetic_order": "antiferromagnetic"}, "notes_on_the_results": {"notes": ["At Sb the calculation gives a contact hyperfine field of zero.", "By Löwdin's projections, Sb's valence shell holds 1.56 s and 3.93 p electrons, of which the p orbital along the axis of Vzz holds 1.32 electrons, and the two across it 1.31 each on average. These counts move charge from anions to cations, so they compare only between sites with like neighbours, and to about 0.03 electron. In our tests an imbalance of under 0.2 electron followed the gradient poorly. In a few test crystals an s electron was worth about −19 mm/s of shift, and a p electron +1.", "The structure's symmetry would allow no gradient at Sb, but the magnetic order, or a distortion too slight to be shown, breaks that symmetry.", "The remaining notes are on the crystal's structure and ground state.", "Another structure of this formula, one built by analogy with a form of ScCoP, in space group Pnma, lies 31 meV per atom below the crystal."]}, "run_times": {"this_property": ["r²SCAN single point with electric field gradients, 2 runs (6 atoms, spin-polarised): 49 s (1,694 k-points) and 93 s (3,528 k-points) on 16 vCPUs (AMD EPYC).", "r²SCAN single point (6 atoms, 2,048 k-points, spin-polarised): 55 s on 16 vCPUs (AMD EPYC).", "Together these used 53 vCPU-minutes."]}}